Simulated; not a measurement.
{"material": "A free film of non-polar orthorhombic (Pbcn) ZrO2 with (010) faces, 6 layers of cations thick, at its crystal's own lattice, with 1 × (H2O taken up) on each face of the cell", "series": ["A free film of ZrO2 with faces that come from the fluorite cube's {100}, 6 layers of cations thick, at its crystal's own lattice, with 1 × (H2O taken up) on each face of the cell. What changes is the phase and its face.", "A free film of non-polar orthorhombic (Pbcn) ZrO2 with (010) faces, 6 layers of cations thick, at its crystal's own lattice, with both faces ended alike. What changes is the ending.", "A free film of a compound in the phase non-polar orthorhombic (Pbcn) with (010) faces, 6 layers of cations thick, at its crystal's own lattice, with 1 × (H2O taken up) on each face of the cell. What changes is the compound.", "A free film of non-polar orthorhombic (Pbcn) ZrO2 with (010) faces, 6 layers of cations thick, at its crystal's own lattice, with n × (H2O taken up) on each face of the cell. What changes is the number n."], "method": "Plane-wave PAW DFT in VASP 6.6.1, with static nuclei and a 600 eV cutoff, on a neutral periodic film of Zr12O26H4 with 14 Å of vacuum and a dipole correction. It was cut from the crystal's r²SCAN+rVV10 structure (indexed on a cell of 5.029, 5.615 and 5.183 Å at 90.0°, 90.0° and 90.0°), with a face of 5.029 × 5.183 Å at 90.0°. Energies are on a 2×2 k-mesh that is shifted off Γ. Levels are on a 2×2 one with Γ, which can miss a band's edge, and so are HSE06's energies, as differences from r²SCAN+rVV10's. One-shot HSE06 is HSE06's energy and levels on r²SCAN+rVV10's orbitals, without self-consistency. There is no vibrational energy, substrate or electrode. The learned potential PET-MAD, with an electrostatic term of ours, relaxed 620 arrangements of a face on 2 cuts of the crystal, with the inside held, and then 70 whole films. It also relaxed 20 starts made from the forms that like films take at another thickness or strain, in a smaller cell or in a like compound. With steps from PET-MAD, r²SCAN+rVV10 relaxed 11 structures, and this is the lowest that keeps the phase. The others ended +0.01, -0.52, -0.65, -1.27, -1.41, -1.42, -1.43, -1.81, -1.82 and -1.97 eV from it. One that only DFT keeps may have little or no barrier against leaving its phase. No larger cell was searched, and no other phase unless this film or a like one fell into it. Every atom was free, with no symmetry. The other functionals' values are single points on that structure and on its crystal's. By our own marks, a film keeps its phase if at most a twentieth of its middle layers' bonds break, as few are new, and as vectors they lie within 0.35 Å of the crystal's on average. A bond that moves by over 1.2 Å counts as broken.", "known_errors": ["r²SCAN+rVV10's adsorption energies of water, with no vibrations, against 10 heats measured on oxides' powders: 39% off on average (our mark is 25%), and 10 are too large in size; the changes between them are 59% off (mark 50%), and 26 of 33 go the right way. This missed our marks.", "r²SCAN+rVV10's adsorption energies of water and ammonia, with no vibrations, against 6 from thermal desorption off single faces of TiO2 and MgO: 24% off on average (our mark is 25%), and 5 are too large in size; the changes between them are 40% off (mark 50%), and 6 of 6 go the right way. This met our marks.", "r²SCAN+rVV10's surface energies with water, against 7 measured on powders: 62% off on average (our mark is 25%), and 0 are too large in size; the changes between them are 92% off (mark 50%), and 13 of 17 go the right way. This missed our marks.", "The crystals' ionisation energies in HSE06, one-shot or self-consistent, against 9 from photoemission on oxides and GaN: 7% off on average (our mark is 10%), and 3 are too large in size; the changes between them are 71% off (mark 50%), and 24 of 27 go the right way. This missed our marks.", "A search with twice the effort, from another seed, found a lower form, by over 0.02 J/m², in 3 of 34 films with an ending or moved ions that keep their phase. The largest gain was 0.09 J/m², or 8% of their mean surface energy.", "The records give the forms so found, but a film with no such start may have missed as much.", "With hydrogen on the faces, the levels depend on which of several nearly tied arrangements is lowest. In 33 of our first 94 watered films with several forms, those within 0.1 eV of each other differed by over 0.5 eV in the vacuum's step, and by up to 1.9 eV, or 30% of an ionisation energy.", "In PBEsol, Quantum ESPRESSO's energies for each area differ from VASP's by 1.1% on average, in 82 of our bare films.", "On average over the 319 of our bare ZrO2 films that had both, one-shot HSE06 differs from self-consistent HSE06 by 0.2% in the energy for each area, +0.05 eV (+0.6%) in the ionisation energy and +0.12 eV (+2.4%) in the gap."], "doubts": ["Some of these results are doubtful; see the notes after them."], "thickness_at_the_crystal's_density_nm": 1.68, "r²SCAN+rVV10_phase": "Of the 36 bonds that its middle has as cut, it has broken 0, and it has made 0 new. As vectors they lie 0.06 Å from the crystal's. The coordination there is 5.8. So it keeps its phase. It is only metastable, as another film that was found lies 1.97 eV a cell (164 meV per cation) lower in r²SCAN+rVV10, at the same lattice. Of the 36 bonds that that one's middle has as cut, it has broken 0, and it has made 6 new. As vectors they lie 0.37 Å from the crystal's. The coordination there is 6.6. So it has left its phase, as it was cut. Of the compound's crystals that we calculated, each turned and strained to fit, the nearest to its middle is monoclinic (P2₁/c), with the atoms a root-mean-square 0.19 Å off, and the next is non-polar orthorhombic (Pbcn), at 0.29 Å. That is no close fit.", "energies": {"about": "The film's energy over that of its crystal and the gases, for the area of its two faces, so it's their mean. The cell takes up 2 H2O, as free molecules at 0 K.", "surface_energy_J_per_m2": {"r²SCAN+rVV10": 0.739, "r²SCAN": 0.58, "PBEsol": 0.534, "LDA": 0.569, "one-shot HSE06": 0.512, "HSE06": 0.509, "spread_as_percent_of_the_main_value": 31}, "the_compound's_usual_phase": "monoclinic (P2₁/c)", "the_film's_energy_over_that_phase's_crystal_and_the_gases_meV_per_cation": {"r²SCAN+rVV10": 342.9, "r²SCAN": 283.1, "PBEsol": 304.2, "LDA": 352.4, "one-shot HSE06": 247.3, "HSE06": 250.0}, "its_own_crystal's_part_of_that_meV_per_cation": {"r²SCAN+rVV10": 142.5, "r²SCAN": 125.9, "PBEsol": 159.5, "LDA": 198.1, "one-shot HSE06": 108.6, "HSE06": 112.1}, "coverage": "3.84 × (H2O taken up) per nm²"}, "r²SCAN+rVV10_stress": {"about": "The film's stress beyond its crystal's, as the mean of its two faces. It's positive where a face would shrink, and x is along the cell's first axis.", "surface_stress_N_per_m": {"xx": -0.2, "yy": -1.94, "xy": 0.38}}, "levels_eV": {"the_top's_vacuum_over_the_bottom's": {"r²SCAN+rVV10": -0.01, "r²SCAN": -0.01, "PBEsol": -0.01, "LDA": -0.01, "HSE06": -0.01}, "about_the_edges": "Against the vacuum beside each face. The film's own edges are its last filled and first empty levels, wherever in the film they lie. The crystal's edges are those of the bulk, placed by the mean potential at the middle layers' cations, so they leave out surface states and confinement.", "the_film's_own_edges": {"r²SCAN+rVV10": {"top": {"ionisation_energy": 7.39, "electron_affinity": 2.57}, "bottom": {"ionisation_energy": 7.4, "electron_affinity": 2.58}, "gap": 4.81}, "one-shot HSE06": {"top": {"ionisation_energy": 8.22, "electron_affinity": 2.12}, "bottom": {"ionisation_energy": 8.23, "electron_affinity": 2.13}, "gap": 6.1}, "HSE06": {"top": {"ionisation_energy": 8.23, "electron_affinity": 2.27}, "bottom": {"ionisation_energy": 8.24, "electron_affinity": 2.28}, "gap": 5.96}}, "the_crystal's_edges": {"r²SCAN+rVV10": {"top": {"ionisation_energy": 7.53, "electron_affinity": 2.45}, "bottom": {"ionisation_energy": 7.54, "electron_affinity": 2.46}, "gap": 5.08}, "one-shot HSE06": {"top": {"ionisation_energy": 8.28, "electron_affinity": 1.94}, "bottom": {"ionisation_energy": 8.29, "electron_affinity": 1.95}, "gap": 6.34}, "HSE06": {"top": {"ionisation_energy": 8.35, "electron_affinity": 2.11}, "bottom": {"ionisation_energy": 8.36, "electron_affinity": 2.12}, "gap": 6.25}}}, "r²SCAN+rVV10_structure": {"about": "Coordinations are Hoppe's effective ones, with their weighted bond lengths. An anion's charge is Bader's, with its hydrogens'. A face's anions are those down to 1.2 Å under its outer layer of cations. As cut, each layer has cations at more than one height, and the spacings are between the layers' mean heights, not between single planes.", "space_group_within_0.05_A": "P-1", "its_cut_leaves_two_like_faces": true, "the_crystal": {"coordination": 5.7, "bond_A": 2.096, "bader_charge_e": 2.69, "anions": ["8 O on 3 cations at 2.11 Å, -1.34 e"]}, "layers_of_cations_from_the_top": {"coordination": [5.2, 5.7, 5.8, 5.8, 5.7, 5.2], "bond_A": [2.054, 2.095, 2.096, 2.096, 2.095, 2.054], "bader_charge_e": [2.65, 2.68, 2.69, 2.69, 2.68, 2.65]}, "spacings_between_them_A": [2.842, 2.843, 2.838, 2.843, 2.842], "their_changes_from_the_crystal's_percent": [1.2, 1.3, 1.1, 1.3, 1.2], "each_face's_anions_and_any_foreign_ones_inside": {"top": ["1 O on 2 cations at 1.96 Å, -1.25 e", "2 O on 3 cations at 2.11 Å, -1.35 e", "1 OH on 1 cation at 2.02 Å, -0.66 e", "1 OH on 2 cations at 2.15 Å, -0.68 e"], "bottom": ["1 O on 2 cations at 1.96 Å, -1.25 e", "2 O on 3 cations at 2.11 Å, -1.35 e", "1 OH on 1 cation at 2.02 Å, -0.66 e", "1 OH on 2 cations at 2.15 Å, -0.68 e"]}, "cell_A": [[5.029, 0.0, 0.0], [0.0, 5.183, 0.0], [0.0, 0.0, 33.9]], "fractional_positions": {"H": "0.1599 0.2859 0.7937; 0.7736 0.9160 0.7640; 0.2263 0.0859 0.2361; 0.8428 0.7140 0.2063", "O": "0.0509 0.1716 0.7784; 0.7324 0.9355 0.7363; 0.2238 0.5646 0.7326; 0.7177 0.4136 0.6874; 0.2667 0.0626 0.6843; 0.7288 0.9192 0.6515; 0.2753 0.5608 0.6493; 0.7759 0.4241 0.6012; 0.2312 0.0671 0.6000; 0.7718 0.9280 0.5677; 0.2222 0.5700 0.5663; 0.7242 0.4298 0.5172; 0.2714 0.0707 0.5161; 0.7291 0.9320 0.4840; 0.2762 0.5730 0.4829; 0.7780 0.4324 0.4338; 0.2284 0.0745 0.4324; 0.7693 0.9351 0.4001; 0.2246 0.5781 0.3989; 0.7253 0.4412 0.3508; 0.2718 0.0829 0.3487; 0.7333 0.9391 0.3157; 0.2823 0.5883 0.3128; 0.7757 0.4372 0.2675; 0.2668 0.0670 0.2639; 0.9516 0.8284 0.2216", "Zr": "0.0147 0.2503 0.7204; 0.4825 0.7328 0.6988; 0.5061 0.2386 0.6360; 0.0012 0.7480 0.6156; 0.9989 0.2480 0.5516; 0.4982 0.7512 0.5322; 0.5021 0.2514 0.4679; 0.0012 0.7545 0.4485; 0.9993 0.2543 0.3845; 0.4945 0.7634 0.3641; 0.5175 0.2690 0.3013; 0.9855 0.7511 0.2797"}}, "notes_on_the_results": {"doubts": ["ZrO2's free Pbcn crystal isn't quite a minimum in r²SCAN+rVV10. ", "Any faces with which it leaves its phase are passed over, so its faces needn't be those that it has at other thicknesses.", "No barrier towards the lower film was calculated, so this one may only rest on a shoulder on the way there.", "The bare film keeps its phase only on another cut, whose energy is far higher, so no change from it is given."]}, "run_times": ["a crystal's r²SCAN+rVV10 relaxation in VASP, with steps from PET-MAD, 10 runs (12 to 24 atoms): 274 to 1,537 s each on 16 vCPUs (AMD EPYC, Intel Xeon).", "a search of the faces with the learned potential PET-MAD, 6 runs (36 to 42 atoms): 171 to 483 s each on 16 vCPUs (AMD EPYC, Intel Xeon).", "a film's r²SCAN+rVV10 relaxation in VASP, with steps from PET-MAD, 25 runs (36 to 42 atoms): 506 to 2,275 s each on 16 vCPUs (AMD EPYC, Intel Xeon).", "relaxations with the learned potential PET-MAD, 7 runs (36 to 42 atoms): 48 to 93 s each on 8 vCPUs (AMD EPYC, Intel Xeon).", "a film's single points in VASP, in r²SCAN+rVV10, r²SCAN, PBEsol and the LDA, with Bader's charges by critic2, 2 runs (36 to 42 atoms): 441 to 891 s each on 16 vCPUs (AMD EPYC, Intel Xeon).", "a film's one-shot HSE06 single point in VASP, after one in r²SCAN+rVV10, 2 runs (36 to 42 atoms): 395 to 436 s each on 16 vCPUs (AMD EPYC).", "a film's HSE06 single point in VASP, after one in r²SCAN+rVV10, 2 runs (36 to 42 atoms): 1,904 to 3,221 s each on 32 vCPUs (AMD EPYC).", "a crystal's single points in VASP, in r²SCAN+rVV10, r²SCAN, PBEsol and the LDA, with Bader's charges by critic2 (12 atoms): 255 s on 8 vCPUs (AMD EPYC).", "a crystal's one-shot HSE06 single point in VASP, after one in r²SCAN+rVV10, 3 runs (12 atoms): 153 to 199 s each on 8 vCPUs (AMD EPYC).", "a crystal's HSE06 single point in VASP, after one in r²SCAN+rVV10 (12 atoms): 517 s on 16 vCPUs (Intel Xeon).", "a crystal's single points in VASP, in r²SCAN+rVV10, r²SCAN, PBEsol and the LDA, with Bader's charges by critic2, 2 runs (12 atoms): 179 to 256 s each on 16 vCPUs (AMD EPYC).", "a crystal's HSE06 single point in VASP, after one in r²SCAN+rVV10, 2 runs (12 atoms): 838 to 1,148 s each on 32 vCPUs (AMD EPYC).", "a molecule's r²SCAN+rVV10 relaxation in VASP, and its single points in the other functionals (3 atoms): 457 s on 16 vCPUs (AMD EPYC).", "a crystal's r²SCAN+rVV10 relaxation in VASP, with steps from PET-MAD, 2 runs (12 atoms): 330 to 446 s each on 8 vCPUs (Intel Xeon)."]}